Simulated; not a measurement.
{"step": "CH3* → CH2* + H*", "covered_by": "CH3*, 6 in the cell, or 4.1 a nm²", "face": "θ-CuAl₂(001)", "about": "Part of a network of reactions for the thermal atomic layer deposition of CuAl2 on itself. The slab was cut from the crystal at rev-vdW-DF2's lattice (a = 6.044, c = 4.870 Å), and is 7.1 Å thick, with its lowest 55% of atoms held and Al outermost. In rev-vdW-DF2 it had the lowest surface energy of 29 endings of 9 low-index faces that aren't polar, each in its smallest cell, at chemical potentials midway between those of the film's equilibria with its two neighbouring solids. In rev-vdW-DF2's tests of this slab with Cl, CO and an adatom, a finer k-mesh than the energies' moved an energy of adsorption by up to 0.07 eV (5.8%), a wider cell (where the site was the same) by 0.02 eV (1.8%), and more held layers by 0.10 eV (8.0%), where the percentages are of those energies' mean size. The film is taken to be this form of the crystal, though it may grow in another, or be amorphous.", "method": "Plane-wave PAW DFT in our DFT code. rev-vdW-DF2 made the structures and vibrations, from starts that learned potentials proposed, and r²SCAN+rVV10, optB88-vdW and RPBE are single points on those structures. optB88-vdW is close kin to rev-vdW-DF2, so their agreement shows little. RPBE has no dispersion, so it binds large fragments too weakly, to the slab and to each other. A star marks what is adsorbed. Energies are electronic, with no zero-point energy unless they say so. PET-MAD ran with D3 dispersion. The slab is Al64Cu24, with its lowest 48 atoms held, in a cell of 1.46 nm² by 22.5 Å, with a dipole correction. Its k-mesh is 3×3 for structures and 3×3 for energies, which are extrapolated from a Gaussian smearing of 0.2 eV. Each energy had a search for lower electronic states. rev-vdW-DF2's also tested for a magnet, and the other methods have spin only where it found one. In a bond or a structure the slab's atoms are marked (s) and the layer's (l), and z is from the slab's highest atom under the layer alone. Atoms count as bonded within 1.22 times the sum of their covalent radii plus 0.1 Å, and hollows of different stacking aren't told apart. Wavenumbers are with the slab held still, so by the reduced mass the stretch of a bond to one of its atoms is too low, by up to about half where that atom is much the lighter. The layer is held still too, so the stretch of a heavy atom's bond to one of its light atoms can be several times too low. The layer's copies are spectators, and whatever the equation names is added to them. Every structure has that same count, which stay whole on the slab but are arranged anew, and its energy is taken against the layer alone, as its own search arranged it, which needn't be the lowest way. What is added can squeeze the spectators into the rest of a small cell, which can cost more than on a wide face at this coverage. Only a metal atom that is added, bare or in a complex, may bond to spectators, and not if one of its ligands is their like. Any other bond to one counts as another species, and so as another step. Whether such a layer would form, or last at a process's temperature, isn't tested here. Each reactant and product is at its lowest found, in a cell of its own with the whole layer.", "the_layer_alone_in_rev-vdW-DF2": {"copies_by_their_bonds": {"C to 1 Al": 6}, "it_rebuilds_the_face": "It moves atoms of the slab by up to about 0.8 Å."}, "search": "The learned potential PET-MAD began 18 scans and 40 guesses with the bonds half made, tried tops in 112 further arrangements of the spectators, and refined the lowest. DFT tried 3 of its lowest paths, and a lower one may exist. Moves between sites, of the spectators too, are taken to be faster than the step.", "known_errors": ["Against 15 barriers of small molecules on Ru, Rh, Ir and NiAl, derived from measurements (three are those of functionals that match molecular beams, one of them RPBE), the mean absolute error was 0.41 eV (46% of the mean size) in rev-vdW-DF2, 0.50 (55%) in r²SCAN+rVV10, 0.35 (39%) in optB88-vdW and 0.16 (18%) in RPBE. On average rev-vdW-DF2 put the 7 from the gas 0.56 eV (77%) too low, the 5 splittings on the surface 0.29 eV (31%) too low and the 3 recombinations 0.28 eV (22%) too high. In rev-vdW-DF2, 29 differences between them of over 0.2 eV (0.87 on average) were 58% off, and 86% had the right sign. So rev-vdW-DF2 missed our pass mark (0.2 eV and 25%, with differences under 50% off and 85% right in sign). RPBE met it. Trends between faces are barely tested. No measured case had a halogen, a precursor or a large ligand, or was on Mo or a silicide.", "That check is of clean faces. Among spectators only two values were checked, water's binding among O on Ru and CO's barrier to burning among O on Rh (with 0.44 of a layer, against the measured 0.5), and the mean absolute error was 0.18 eV (20% of the mean size) in rev-vdW-DF2, 0.33 (37%) in r²SCAN+rVV10, 0.18 (21%) in optB88-vdW and 0.27 (30%) in RPBE. These are too few for a pass.", "A lower arrangement may exist. A fragment that is no step's reactant has seldom had such a start.", "Of 161 random states and tops on covered faces, a search twice as long from another seed found one lower by over 0.1 eV for 29 (18%), by 1.12 eV at most, and only a higher one for 25. It found one for 1 of the 2 that had none.", "In 14 random cases with no spin in the narrower cells, VASP's r²SCAN+rVV10 gave the saddles' heights over their two ends within 0.008 eV of this program's on average (1.0% of their mean size), and 0.04 eV at worst."], "outcome": "The top is a saddle that was converged on DFT's forces, with a negative curvature along its mode. DFT relaxations from its two sides gave the structures before and after it. Those could stop at 0.05 eV/Å, so either may be a shelf and no true minimum.", "top_above_the_reactants_eV": {"covered": {"rev-vdW-DF2": 1.48, "r²SCAN+rVV10": 1.63, "optB88-vdW": 1.53, "RPBE": 1.58, "range": "0.15 eV, 10% of their mean size (0.15 eV without RPBE)"}, "clean": {"rev-vdW-DF2": 1.47, "r²SCAN+rVV10": 1.42, "optB88-vdW": 1.52, "RPBE": 1.64}}, "top_above_the_products_eV": {"covered": {"rev-vdW-DF2": 1.66, "r²SCAN+rVV10": 1.87, "optB88-vdW": 1.73, "RPBE": 1.71, "range": "0.21 eV, 12% of their mean size (0.21 eV without RPBE)"}, "clean": {"rev-vdW-DF2": 1.49, "r²SCAN+rVV10": 1.57, "optB88-vdW": 1.58, "RPBE": 1.53}}, "reaction_energy_eV": {"covered": {"rev-vdW-DF2": -0.18, "r²SCAN+rVV10": -0.25, "optB88-vdW": -0.2, "RPBE": -0.13, "range": "0.12 eV, 63% of their mean size (0.07 eV without RPBE)", "signs": "agree"}, "clean": {"rev-vdW-DF2": -0.02, "r²SCAN+rVV10": -0.15, "optB88-vdW": -0.06, "RPBE": 0.11}}, "rise_of_the_top_from_the_clean_face_eV": {"rev-vdW-DF2": -0.01, "r²SCAN+rVV10": -0.02, "optB88-vdW": -0.02, "RPBE": 0.03, "range": "0.05 eV, of values near zero (0.01 eV without RPBE)", "signs": "too near zero to tell"}, "rates": {"about": "By transition-state theory, at kT/h over the highest in free energy of the top and the two sides, with no tunnelling, diffusion or count of equivalent paths. Where two fragments meet, a constant is per site, and is to be multiplied by both coverages. The adsorbate's atoms vibrate harmonically on a rigid slab, with imaginary modes and those under 50 cm⁻¹ raised to that, which understates the entropy of what is loosely bound. They leave out the layer's own vibrations and the entropy of its arrangements.", "°C": [200, 300, 400], "forward": {"rev-vdW-DF2_zero_point_change_to_the_top_eV": -0.17, "rev-vdW-DF2_prefactor_over_the_top_at_300_°C_per_s": "2.6e+12", "log10_rate_constant_per_s": {"rev-vdW-DF2": [-1.5, 0.9, 2.7], "r²SCAN+rVV10": [-3.1, -0.4, 1.6], "optB88-vdW": [-2.1, 0.5, 2.3], "RPBE": [-2.7, 0.0, 1.9], "range": [1.6, 1.3, 1.1], "range_without_RPBE": [1.6, 1.3, 1.1]}}, "backward": {"rev-vdW-DF2_zero_point_change_to_the_top_eV": -0.06, "rev-vdW-DF2_prefactor_over_the_top_at_300_°C_per_s": "1.6e+13", "log10_rate_constant_per_s": {"rev-vdW-DF2": [-4.0, -0.9, 1.2], "r²SCAN+rVV10": [-6.2, -2.8, -0.4], "optB88-vdW": [-4.7, -1.5, 0.7], "RPBE": [-4.5, -1.4, 0.9], "range": [2.2, 1.9, 1.6], "range_without_RPBE": [2.2, 1.9, 1.6]}}}, "in_rev-vdW-DF2": {"apart": {"CH3*": "C to 1 Al", "CH2*": "C to 2 Al", "H*": "H to 2 Al"}, "along_the_path": {"before": {"eV_against_the_top_on_the_structures_mesh": -1.13, "parting_C1–H2_Å": 1.11, "bonded": "C to 2 Al"}, "top": {"eV_against_the_top_on_the_structures_mesh": 0.0, "parting_C1–H2_Å": 1.75, "bonded": "C to 2 Al; H to 1 Al"}, "after": {"eV_against_the_top_on_the_structures_mesh": -1.15, "parting_C1–H2_Å": 3.17, "bonded": "C to 2 Al; H to 2 Al"}}, "at_the_top": {"bonds_to_the_slab_Å": {"C1–Al(s)": [2.04, 2.09], "H2–Al(s)": [1.69]}, "own_bonds_Å": {"C1–H3": 1.1, "C1–H4": 1.1}, "bader_charge_e": -1.41, "bader_charges_e": {"C1": -1.09, "H2": -0.39, "H3": 0.04, "H4": 0.03}, "work_function_eV": {"the_layer_alone": 4.43, "with_it": 4.41}, "wavenumbers_cm-1": "1071i 160 304 335 451 553 857 882 1301 1463 2943 3022", "to_the_nearest_spectators_Å": ["H4–H(l) 3.25", "H3–H(l) 3.37", "H4–H(l) 3.52"], "structure_Å": "C1 0.00 0.00 1.00; H2 -1.24 1.21 1.27; H3 -0.58 -0.71 1.61; H4 0.69 0.58 1.64; Al(s) 1.03 -1.00 -0.45; Al(s) -1.09 1.09 -0.41; H(l) 3.82 1.08 2.31; H(l) -1.39 -3.90 2.31; H(l) 1.72 3.88 2.32"}}, "notes_on_the_results": {"doubts": ["CH3*, with the layer, moves an atom of the slab by about 0.85 Å, so it doesn't simply lie on the face as that was cut.", "CH2*, with the layer, moves an atom of the slab by about 0.82 Å, so it doesn't simply lie on the face as that was cut.", "H*, with the layer, moves an atom of the slab by about 0.87 Å, so it doesn't simply lie on the face as that was cut.", "The top, with the layer, moves an atom of the slab by about 0.81 Å, so it doesn't simply lie on the face as that was cut."]}, "run_times": ["a search for a fragment's layers with the learned potential PET-MAD (168 atoms): 4,429 s on 16 vCPUs (AMD EPYC).", "anneals by molecular dynamics, and relaxations with a learned potential, and not DFT (112 atoms): 101 s on one shared H100.", "relaxations with a learned potential, and not DFT (112 atoms): 1 s on one shared H100.", "rev-vdW-DF2 relaxation of a slab in our DFT code, 5 runs (112 atoms): 94 to 184 s each on 16 vCPUs (AMD EPYC).", "rev-vdW-DF2 single point on a slab in our DFT code, with a search for lower electronic states, 3 runs (112 to 116 atoms): 40 to 287 s each on 16 vCPUs (AMD EPYC).", "a search for a fragment's poses with the learned potential PET-MAD (92 atoms): 115 s on 16 vCPUs (AMD EPYC).", "a search for a step's saddles with the learned potential PET-MAD, 2 runs (92 to 116 atoms): 1,002 to 1,841 s each on 16 vCPUs (AMD EPYC).", "a search for a fragment's poses among spectators with the learned potential PET-MAD (116 atoms): 283 s on 16 vCPUs (AMD EPYC).", "rev-vdW-DF2 search for a saddle and its ends in our DFT code, with the learned potential PET-MAD choosing the steps (116 atoms): 1,137 s on 16 vCPUs (AMD EPYC).", "r²SCAN+rVV10 single point on a slab in our DFT code, with a search for lower electronic states, 2 runs (112 to 116 atoms): 110 to 131 s each on 16 vCPUs (AMD EPYC, Intel Xeon).", "optB88-vdW single point on a slab in our DFT code, with a search for lower electronic states, 2 runs (112 to 116 atoms): 34 to 64 s each on 16 vCPUs (AMD EPYC, Intel Xeon).", "RPBE single point on a slab in our DFT code, with a search for lower electronic states, 2 runs (112 to 116 atoms): 30 to 32 s each on 16 vCPUs (AMD EPYC).", "rev-vdW-DF2 force constants of an adsorbate by finite differences in our DFT code (116 atoms): 1,177 s on 16 vCPUs (Intel Xeon)."]}